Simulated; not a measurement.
{"formula": "NaBaTiNbO6", "space_group": "F-43m", "property": "relaxed structure and formation energy", "method": {"name": "r²SCAN", "program": "dft", "known_error": "On oxides and halides in our tests, it missed measured formation enthalpies by 0.07 eV per atom and volumes by 1% on average. Its competing phases and elements may have used any of our builds. Put on one zero, their energies agreed within 0.13 meV per atom in nine of ten, but about one magnetic run in fifty ended in another state."}, "notes": ["A learned potential took the relaxation's first steps, and DFT finished it. No distortion of lower symmetry was looked for, except any that an order of spins or orbitals brings, so the crystal may be unstable against one.", "The hull is built from a list of measured and predicted phases of these elements, in the same method. Most of those were relaxed by a learned potential and then loosely by DFT, which in a few left the potential's cell as it was.", "In our tests the cohesive energies of 22 transition metals missed by 0.4 eV per atom on average, and a compound carries its elements' errors in proportion.", "Our list of phases has no other structure of this formula, so none was compared.", "The relaxed crystal is itself among the listed phases, one from the Materials Project.", "The gap in r²SCAN is typically 20 to 30% too narrow, by our tests."], "structure": {"cell": {"a": 7.941}, "sites": [["Na", "4a", 0, 0, 0], ["Ba", "4b", 0.5, 0.5, 0.5], ["Ti", "4c", 0.25, 0.25, 0.25], ["Nb", "4d", 0.75, 0.75, 0.75], ["O", "24g", 0.0012, 0.25, 0.25]], "relaxed_in": "r²SCAN", "before_relaxation": {"source": "a calculated one from the Materials Project", "space_group": "F-43m", "cell": {"a": 8.038}, "sites": [["Na", "4a", 0, 0, 0], ["Ba", "4b", 0.5, 0.5, 0.5], ["Ti", "4c", 0.25, 0.25, 0.25], ["Nb", "4d", 0.75, 0.75, 0.75], ["O", "24g", 0.002, 0.25, 0.25]]}}, "values": {"formation_energy_eV_per_atom": -3.05, "energy_above_hull_meV_per_atom": 25, "cohesive_energy_eV_per_atom": 6.18, "band_gap_eV": 2.08, "gap_is_direct": true, "least_direct_gap_eV": 2.08, "density_g_per_cm3": 5.27, "volume_Å3_per_atom": 12.52, "magnetic_order": "none", "dimensions_of_bonding": 3, "is_polar": false, "nearest_neighbours_Å": {"Ti–O": 1.98, "Nb–O": 1.99, "Ba–O": 2.81, "Na–O": 2.81}, "neighbours": {"Na": "12 O at 2.81 Å [NaO₁₂ cuboctahedron]", "Ba": "12 O at 2.81 Å [BaO₁₂ cuboctahedron]", "Ti": "6 O at 1.98 Å [TiO₆ octahedron]", "Nb": "6 O at 1.99 Å [NbO₆ octahedron]", "O": "1 Ti at 1.98 Å, 1 Nb at 1.99 Å (Ti–O–Nb 180°), 2 Na at 2.81 Å and 2 Ba at 2.81 Å"}, "shortest_distances_of_other_pairs_Å": {"Na–Ti": 3.44, "Na–Nb": 3.44, "Ba–Ti": 3.44, "Ba–Nb": 3.44, "Na–Ba": 3.97, "Ti–Nb": 3.97}, "lowest_mixture_of_other_formulas": [{"formula": "BaTiO3", "space_group": "R3m", "share_of_atoms": 0.5, "formation_energy_eV_per_atom": -3.408, "structure_is_from": "the Materials Project"}, {"formula": "NaNbO3", "space_group": "R3c", "share_of_atoms": 0.5, "formation_energy_eV_per_atom": -2.741, "structure_is_from": "the Materials Project"}], "energy_above_that_mixture_meV_per_atom": 25}, "notes_on_the_results": {"notes": ["Through its 12 O, Na shares faces with 6 Ba, 4 Ti and 4 Nb, and corners with 12 Na. Through its 12 O, Ba shares faces with 6 Na, 4 Ti and 4 Nb, and corners with 12 Ba. Through its 6 O, Ti shares faces with 4 Na and 4 Ba, and corners with 6 Nb. Through its 6 O, Nb shares faces with 4 Na and 4 Ba, and corners with 6 Ti.", "The formation energy is relative to bcc Na, bcc Ba, ω-Ti (lower in r²SCAN than its usual form), bcc Nb and O₂ molecules.", "No moments survive from a start with parallel spins.", "The band gap is direct, at Γ."]}, "run_times": {"relaxation_and_ground_state": ["The learned potential PET-MAD, first guess at the structure, which DFT may not use (10 atoms): 9 s on 4 vCPUs (AMD EPYC).", "r²SCAN single point, 2 runs (10 atoms): 8 s (7×7×7 k-mesh) and 9 s (4×4×4 k-mesh, spin-polarised) on 4 vCPUs (AMD EPYC).", "r²SCAN relaxation (10 atoms, 4×4×4 k-mesh, 4 steps): 8 s on 4 vCPUs (AMD EPYC).", "r²SCAN single point with band energies, 2 runs (10 atoms, 4×4×4 k-mesh): 6 s (bands at 2 k-points) and 11 s (bands at 32 k-points) on 4 vCPUs (AMD EPYC).", "Together these used 3.4 vCPU-minutes."]}}